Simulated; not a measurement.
{"material": "amorphous SiO₂/largely crystalline HfO₂ with an oxide layer of Ba, at 3.6×10¹⁴ cations/cm²", "family": "thinner and thicker dipole layers between amorphous silica and largely crystalline hafnia", "design": {"dopant": "Ba", "codopant": null, "share": 50, "cations": 4}, "added_cations_1e14_per_cm2": {"Ba": 3.63}, "method": "Learned potentials made this structure. NEP89 quenched the two films, and PET-MAD relaxed them, and then, with every mass set to 25 u, melted the middle of the stack at 5000 K, held it at 3200 K for 4.5 ps, cooled it to 1400 K in 9 ps and then to 100 K, and relaxed it. r²SCAN at 500 eV (PAW, Γ point, dipole correction) then relaxed it for up to 12 steps, towards 0.12 eV/Å. Atoms tagged 0 stayed where the potentials put them, and those tagged 2 moved as one body. The undoped stacks' and crystalline oxides' values were calculated beforehand in the DFT code, with the same PAW files. A threshold shift is the vacuum step of a blank, which is the same stack with a layer of HfO₂, less this stack's. The blank's layer has as many cations as this one. What HSE06 adds to the blank is taken from a blank with eight. No cell was tested for whether bonds still join the silica to the hafnia.", "check_against_measurements": "At this dose the method failed its check. With La, Al and Y, mean shifts from the blank were 0.165 V off, where predicting no shift gives 0.166, though the three came out in the measured order. From the stack with no layer, which wasn't the check's zero, they were 0.05 V off. The measured values were interpolated or scaled from other doses, and the other elements and quantities are unchecked at this one. No measured shift was compared for Ba.", "limits": "There is no silicon channel, gate metal or fixed charge, and the layer was put at the interface by hand. The potentials have no explicit long-range electrostatics. PET-MAD's energies favour large dipoles more than r²SCAN's do, so it probably exaggerates differences between layers. The slab's free faces can set its gap. The melt's height is fixed by an assumed volume for each oxide, which the added thickness mostly repeats.", "note": "This is one small glass. Its step scatters from glass to glass by 0.6 to 1.2 V, depending on the layer, so only the mean of many is a prediction. A state's shares are as the DFT code divides it among the atoms, and another division would give other shares.", "zero_of_the_shifts": "The blank only adds HfO₂ to HfO₂, which should shift nothing, yet its vacuum step lies 0.21 ± 0.05 V from that of the stack with no layer, for an unknown cause. So the zero of these shifts is unsure by about that much, and those from the blank were mostly more negative than the measured ones.", "threshold_shift_of_all_cells_V": {"mean": -0.871, "standard_error": 0.087, "cells": 127, "mean_from_the_stack_with_no_layer": -0.658}, "r2SCAN": {"vacuum_step_hafnia_less_silica_eV": -1.167, "slab_gap_eV": 4.13, "highest_filled_state_shares": {"Si": 0.04, "O": 0.92, "Hf": 0.0, "Ba": 0.04}, "lowest_empty_state_shares": {"Si": 0.0, "O": 0.43, "Hf": 0.55, "Ba": 0.01}, "threshold_shift_V": -0.658, "largest_force_left_eV_per_angstrom": 0.088, "dopants": {"Ba": {"effective_coordination_number": 5.23, "oxygen_bond_angstrom": 2.7, "share_of_its_oxygens_on_Si": 0.67, "share_of_its_oxygens_on_Hf": 0.61}}, "Si_O_Si_bridges": 43, "oxygens_on_one_Si": 10, "O_O_bonds": 0}, "structure_from_the_learned_potentials": {"cell_angstrom": [10.5, 10.5, 28.0], "elements": "Si O Si O O O O O O Si O O Si O O O Si O O O Si O O O Si O O O O O Si O Si Si Si Si Si Si O O O O O Si Si O O O Si O O Si O Si Si O O Si O Si O O O O Si O O O O O Si O O Hf O O O O O O O O Hf Hf O Hf O O Hf O O O O O O O O O Hf Hf Hf Hf Hf Hf Hf O Hf O O O O O Hf Hf Hf Hf O O O Hf O O O Hf O O O Hf O O O O O Hf Hf O O O O Hf O Hf O O O O Ba Ba Ba O O Ba", "tags": "00101001100001000111111100000101000011100011011011010110011001000110111021122122111211212121211222121211122111121121221122221122221212211212122111111111", "positions_angstrom": [[4.132, 8.754, 5.888], [2.688, 8.373, 5.186], [10.346, 9.731, 12.103], [7.721, 10.191, 6.249], [6.977, 5.832, 11.959], [3.812, 10.216, 6.495], [1.936, 1.716, 6.006], [4.26, 2.177, 10.557], [3.18, 8.626, 12.395], [5.612, 3.394, 6.599], [0.353, 2.418, 8.096], [10.269, 0.332, 6.602], [8.254, 7.881, 8.423], [9.548, 2.901, 10.265], [8.756, 3.938, 7.858], [3.432, 5.638, 8.306], [9.342, 2.672, 8.689], [1.612, 2.29, 10.496], [0.95, 6.373, 12.699], [6.75, 2.872, 10.497], [4.243, 7.895, 11.36], [5.142, 4.918, 10.27], [9.243, 9.494, 13.202], [1.325, 6.392, 9.935], [0.407, 1.832, 6.557], [3.043, 1.366, 8.275], [9.001, 9.326, 8.406], [4.945, 4.82, 6.176], [0.233, 7.231, 5.507], [0.164, 8.418, 11.173], [9.237, 6.753, 5.946], [3.536, 7.716, 9.895], [8.638, 3.799, 6.231], [2.546, 6.866, 8.931], [3.883, 5.871, 6.751], [1.753, 7.31, 6.033], [0.446, 6.812, 11.25], [5.545, 2.462, 11.48], [2.85, 0.085, 10.77], [9.83, 2.774, 5.73], [2.514, 5.866, 5.856], [5.71, 3.415, 8.204], [1.523, 4.826, 15.256], [3.065, 4.313, 15.342], [7.04, 8.724, 6.03], [5.256, 3.786, 12.53], [0.089, 2.686, 12.731], [8.46, 1.379, 8.211], [6.308, 4.09, 9.505], [10.184, 0.54, 11.143], [4.424, 7.41, 6.776], [7.987, 6.123, 10.677], [5.634, 8.903, 5.225], [5.401, 5.287, 11.827], [0.137, 2.114, 11.226], [9.16, 6.843, 7.569], [8.917, 5.226, 5.518], [2.91, 1.491, 9.932], [7.954, 7.565, 9.968], [3.354, 1.25, 6.707], [6.888, 8.104, 7.551], [9.498, 5.937, 11.215], [7.098, 3.296, 5.934], [4.581, 2.198, 6.195], [8.854, 0.055, 7.361], [1.254, 10.12, 12.959], [6.012, 1.422, 12.606], [1.863, 7.658, 7.653], [7.528, 5.133, 9.494], [5.615, 8.644, 11.36], [2.803, 10.208, 12.363], [8.114, 7.74, 5.283], [9.135, 1.476, 22.76], [5.031, 2.036, 14.287], [7.91, 5.401, 18.867], [6.326, 1.474, 22.81], [9.136, 4.978, 22.758], [8.272, 3.191, 17.169], [1.396, 3.225, 20.998], [3.892, 8.475, 22.761], [2.356, 10.177, 16.751], [10.453, 8.867, 18.42], [8.8, 10.142, 18.608], [10.43, 10.223, 22.387], [4.364, 6.434, 12.194], [3.883, 2.939, 18.62], [3.886, 1.481, 22.756], [10.466, 4.94, 19.027], [7.764, 1.476, 21.287], [5.18, 5.765, 17.83], [3.927, 6.724, 20.801], [6.149, 3.039, 15.649], [9.142, 8.477, 22.761], [2.767, 4.95, 19.128], [2.539, 1.485, 19.167], [3.883, 4.979, 22.762], [6.325, 4.974, 22.811], [3.921, 3.232, 20.801], [5.038, 6.818, 16.043], [5.18, 6.725, 22.387], [4.343, 9.898, 16.66], [2.515, 4.976, 21.285], [1.281, 5.044, 17.447], [9.43, 6.805, 18.693], [6.871, 4.724, 17.321], [6.646, 3.226, 20.998], [10.433, 6.725, 22.382], [3.559, 0.627, 13.436], [2.732, 6.634, 17.009], [5.823, 3.285, 18.338], [0.507, 3.205, 17.175], [9.172, 3.224, 20.804], [3.724, 6.874, 18.713], [9.652, 2.969, 18.618], [7.763, 4.976, 21.287], [1.524, 10.194, 18.604], [9.175, 10.224, 20.803], [1.077, 4.976, 22.808], [6.875, 6.135, 15.842], [6.676, 1.67, 17.164], [1.076, 1.474, 22.814], [6.332, 8.477, 22.812], [6.65, 10.224, 20.995], [5.176, 3.226, 22.385], [5.588, 0.521, 15.452], [7.864, 0.069, 16.926], [6.651, 6.727, 21.0], [5.183, 10.224, 22.385], [1.4, 10.226, 20.999], [3.926, 10.222, 20.804], [4.794, 1.08, 17.812], [9.176, 6.727, 20.801], [4.098, 5.469, 14.921], [2.519, 8.477, 21.287], [2.512, 1.476, 21.288], [4.89, 8.293, 17.684], [10.418, 0.999, 18.524], [1.402, 6.727, 20.993], [3.268, 2.968, 14.478], [10.426, 3.224, 22.387], [4.516, 8.517, 15.128], [7.768, 8.476, 21.288], [1.083, 8.474, 22.81], [2.57, 8.521, 19.203], [3.19, 3.76, 16.898], [10.317, 6.4, 16.938], [9.723, 4.838, 13.802], [6.758, 9.374, 13.383], [1.07, 1.568, 14.952], [7.903, 1.488, 19.131], [8.018, 8.336, 19.133], [1.851, 7.639, 14.669]]}, "structure_after_r2SCAN": {"cell_angstrom": [10.5, 10.5, 28.0], "elements": "Si O Si O O O O O O Si O O Si O O O Si O O O Si O O O Si O O O O O Si O Si Si Si Si Si Si O O O O O Si Si O O O Si O O Si O Si Si O O Si O Si O O O O Si O O O O O Si O O Hf O O O O O O O O Hf Hf O Hf O O Hf O O O O O O O O O Hf Hf Hf Hf Hf Hf Hf O Hf O O O O O Hf Hf Hf Hf O O O Hf O O O Hf O O O Hf O O O O O Hf Hf O O O O Hf O Hf O O O O Ba Ba Ba O O Ba", "tags": "00101001100001000111111100000101000011100011011011010110011001000110111021122122111211212121211222121211122111121121221122221122221212211212122111111111", "positions_angstrom": [[4.132, 8.754, 5.888], [2.688, 8.373, 5.186], [10.329, 9.676, 12.003], [7.721, 10.191, 6.249], [6.972, 5.789, 11.926], [3.812, 10.216, 6.495], [1.936, 1.716, 6.006], [4.27, 2.144, 10.529], [3.101, 8.524, 12.324], [5.612, 3.394, 6.599], [0.353, 2.418, 8.096], [10.269, 0.332, 6.602], [8.254, 7.881, 8.423], [9.549, 2.897, 10.26], [8.756, 3.938, 7.858], [3.432, 5.638, 8.306], [9.342, 2.672, 8.689], [1.611, 2.226, 10.514], [0.896, 6.34, 12.639], [6.784, 2.883, 10.451], [4.233, 7.828, 11.357], [5.124, 4.889, 10.256], [9.266, 9.387, 13.132], [1.331, 6.345, 9.904], [0.407, 1.832, 6.557], [3.043, 1.366, 8.275], [9.001, 9.326, 8.406], [4.945, 4.82, 6.176], [0.233, 7.231, 5.507], [0.148, 8.378, 11.06], [9.237, 6.753, 5.946], [3.558, 7.692, 9.875], [8.638, 3.799, 6.231], [2.546, 6.866, 8.931], [3.883, 5.871, 6.751], [1.753, 7.31, 6.033], [0.424, 6.776, 11.186], [5.582, 2.417, 11.409], [2.87, 0.018, 10.696], [9.83, 2.774, 5.73], [2.514, 5.866, 5.856], [5.71, 3.415, 8.204], [1.396, 4.658, 15.04], [2.943, 4.175, 15.095], [7.04, 8.724, 6.03], [5.295, 3.722, 12.487], [0.021, 2.592, 12.705], [8.46, 1.379, 8.211], [6.304, 4.107, 9.483], [10.131, 0.492, 11.06], [4.424, 7.41, 6.776], [7.96, 6.13, 10.643], [5.634, 8.903, 5.225], [5.391, 5.233, 11.812], [0.116, 2.056, 11.198], [9.16, 6.843, 7.569], [8.917, 5.226, 5.518], [2.914, 1.455, 9.922], [7.934, 7.584, 9.967], [3.354, 1.25, 6.707], [6.888, 8.104, 7.551], [9.475, 5.912, 11.13], [7.098, 3.296, 5.934], [4.581, 2.198, 6.195], [8.854, 0.055, 7.361], [1.23, 10.086, 12.841], [6.04, 1.352, 12.511], [1.863, 7.658, 7.653], [7.486, 5.182, 9.432], [5.602, 8.576, 11.391], [2.781, 10.11, 12.274], [8.114, 7.74, 5.283], [8.964, 1.251, 22.488], [4.934, 1.933, 14.12], [7.76, 5.148, 18.593], [6.155, 1.249, 22.538], [8.965, 4.754, 22.486], [8.143, 2.97, 16.927], [1.225, 3.0, 20.726], [3.72, 8.25, 22.489], [2.232, 9.976, 16.508], [10.289, 8.657, 18.107], [8.648, 9.911, 18.337], [10.259, 9.998, 22.115], [4.349, 6.369, 12.178], [3.731, 2.734, 18.376], [3.715, 1.256, 22.484], [10.332, 4.754, 18.793], [7.593, 1.251, 21.015], [5.05, 5.599, 17.535], [3.756, 6.499, 20.529], [6.016, 2.945, 15.506], [8.971, 8.252, 22.488], [2.634, 4.729, 18.864], [2.364, 1.269, 18.896], [3.712, 4.754, 22.49], [6.154, 4.749, 22.539], [3.75, 3.007, 20.529], [4.978, 6.69, 15.787], [5.009, 6.5, 22.115], [4.224, 9.74, 16.449], [2.344, 4.752, 21.013], [1.141, 4.852, 17.212], [9.245, 6.565, 18.417], [6.698, 4.495, 17.024], [6.475, 3.001, 20.725], [10.262, 6.5, 22.11], [3.574, 0.484, 13.347], [2.544, 6.453, 16.797], [5.661, 3.113, 18.123], [0.373, 3.008, 16.96], [9.001, 2.999, 20.531], [3.588, 6.678, 18.448], [9.502, 2.77, 18.375], [7.592, 4.751, 21.014], [1.362, 9.979, 18.351], [9.004, 9.999, 20.531], [0.906, 4.751, 22.536], [6.792, 5.965, 15.58], [6.547, 1.474, 16.98], [0.905, 1.25, 22.542], [6.162, 8.252, 22.54], [6.479, 10.0, 20.723], [5.005, 3.001, 22.113], [5.492, 0.427, 15.306], [7.71, -0.162, 16.66], [6.48, 6.502, 20.728], [5.012, 9.999, 22.113], [1.228, 10.001, 20.726], [3.755, 9.997, 20.532], [4.665, 0.885, 17.642], [9.005, 6.502, 20.528], [3.982, 5.341, 14.736], [2.348, 8.252, 21.015], [2.341, 1.251, 21.016], [4.746, 8.122, 17.458], [10.247, 0.791, 18.261], [1.231, 6.502, 20.721], [3.166, 2.87, 14.183], [10.255, 2.999, 22.115], [4.464, 8.409, 14.912], [7.597, 8.251, 21.016], [0.912, 8.249, 22.538], [2.403, 8.309, 18.938], [3.05, 3.55, 16.629], [10.133, 6.16, 16.655], [9.625, 4.799, 13.699], [6.778, 9.348, 13.381], [0.976, 1.476, 14.861], [7.725, 1.259, 18.866], [7.856, 8.114, 18.864], [1.649, 7.618, 14.621]]}, "run_times": ["melt and quench of 2 cells with the learned potential PET-MAD, 64 runs (152 atoms): 2,449 to 5,325 s each on 4 vCPUs (AMD EPYC, Intel Xeon).", "r²SCAN relaxation, 127 runs (152 atoms): 85 to 1,193 s each on 16 vCPUs (AMD EPYC, Intel Xeon).", "HSE06 single point, 4 runs (152 atoms): 328 to 542 s each on 16 vCPUs (AMD EPYC)."]}